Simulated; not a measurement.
{"formula": "NaPuVBr6", "space_group": "P-31c", "property": "orbital make-up of the electronic states", "method": {"name": "r²SCAN+U (U = 1 eV on Pu and 1 eV on V), with Löwdin's projections of the states", "program": "dft", "known_error": "We haven't tested it with a U on an f shell, and without a U another choice of orbitals often changes a share by 10 to 60% of itself, and typically moves a centre by 0.1 eV, or by 0.3 for an early metal's d and 0.7 for a metal's p."}, "notes": ["The DFT code projects the states on free atoms' orbitals, made orthogonal by Löwdin's method, and our own script averages over energy, so counts and shares are approximate.", "A shell's centre is the mean energy of the middle 80% of its filled states, over all its element's atoms, and its marks are the means around their 10% and 90% points. Its count includes its share of the bonds, so a formally empty shell has one too.", "The U lowers the filled states of the shell that it acts on and raises the empty ones, so these figures depend on its size.", "In reality the 5f states of Pu are much changed by spin–orbit coupling and by correlation, which are left out, so their figures are only a rough guide.", "The shares of the highest filled and the lowest empty state are means over any states that are degenerate with them. Those within 0.3 eV can differ, since a flatter band nearby can outweigh that state.", "The rest of the states lies in shells that aren't named, such as most elements' outer s, or in no orbital, as between the atoms. Most metals' empty p shells aren't projected on, so their neighbours' counts and shares take in part of that weight.", "The d shell of Pu is wide enough to take in part of the neighbours' states, so its weight in the filled states can be too high.", "These states are calculated without spin–orbit coupling, which would split Br 4p.", "The remaining notes are on the crystal's structure and ground state.", "In our tests on five chlorides and bromides, the gap in r²SCAN with a U was up to 1.5 eV too narrow.", "r²SCAN+U can choose the wrong magnetic order, or give one to a crystal that really has none."], "caution": "The crystal's structure or ground state is in some doubt; see the notes after the results.", "values": {"filled_shells": {"Pu 6d": {"electrons_per_atom": 1.8, "centre_eV": null, "lower_mark_eV": null, "upper_mark_eV": -2.1}, "Pu 5f": {"electrons_per_atom": 5.3, "centre_eV": -1.05, "lower_mark_eV": -2.4, "upper_mark_eV": -0.5}, "V 3d": {"electrons_per_atom": 3.6, "centre_eV": -0.71, "lower_mark_eV": -3.2, "upper_mark_eV": 0.0}, "Br 4p": {"electrons_per_atom": 5.4, "centre_eV": -2.66, "lower_mark_eV": -3.8, "upper_mark_eV": -1.6}}, "shares_within_0.3_eV_of_the_valence_band_top_percent": {"V 3d": 83, "Br 4p": 14, "Pu 5f": 2, "Pu 6d": 1, "the rest": 1}, "shares_within_0.3_eV_of_the_conduction_band_bottom_percent": {"Pu 5f": 92, "Br 4p": 6, "V 3d": 1, "the rest": 1}, "shares_of_the_highest_filled_state_percent": {"V 3d": 80, "Br 4p": 17, "Pu 5f": 1, "Pu 6d": 1, "the rest": 1}, "shares_of_the_lowest_empty_state_percent": {"Pu 5f": 92, "Br 4p": 6, "V 3d": 1, "the rest": 1}}, "structure": {"cell": {"a": 7.063, "c": 13.06}, "sites": [["Na", "2b", 0, 0, 0], ["Pu", "2c", "1/3", "2/3", 0.25], ["V", "2d", "2/3", "1/3", 0.25], ["Br", "12i", 0.0241, 0.3628, 0.6303]], "relaxed_in": "r²SCAN+U (U = 1 eV on Pu and 1 eV on V)", "starting_structure": "a calculated one from the Alexandria database"}, "ground_state": {"method": "r²SCAN+U", "program": "dft", "energy_above_hull_meV_per_atom": 17, "magnetic_order": "antiferromagnetic"}, "notes_on_the_results": {"notes": ["Part of Pu 6d lies far down, among the s bands, which pull its lower mark down to −14.8 eV, and can pull its centre too, which comes out at −5.36 eV, so neither is given as a value.", "Energies are from the valence-band top, and states are counted down to −12 eV, or −17 for Pu 6d, V 3d and Br 4p. A shell may have gaps between its marks, so its centre is a mean and needn't be a level. Weight in a distant band can pull a mark far out, and the centre too.", "The remaining notes are on the crystal's structure and ground state.", "The ground state's moments on plutonium are the spins alone, without the orbital moments that spin–orbit coupling brings. The real moments on plutonium, and their order, may be quite different, or they may vanish.", "An order of the f orbitals strains the crystal by up to 0.3%, which is averaged out in the structure that is given.", "The electrons with a U may settle in several states, and this is the lowest that a search found in this cell.", "The ground state's band edges weren't searched for again with spin–orbit coupling, so its gap with that may be too wide."]}, "run_times": {"this_property": ["r²SCAN+U single point with density of states (36 atoms, 36 k-points, 200-point k-mesh for the density of states, spin-polarised): 10 min on 16 vCPUs (Intel Xeon)."]}}